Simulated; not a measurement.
{"material": "Li3Pb", "space_group": "Fm-3m (225)", "method": "Plane-wave PAW DFT in our DFT code, on a perfect, fully ordered crystal, which may really be disordered, or stable only at another pressure or temperature. The main method, r²SCAN, relaxed it at 0 K within its space group, and searched its primitive cell for a lower electronic or magnetic state. Its Fermi surface is in r²SCAN, PBEsol, LAK (the meta-GGA of Lebeda, Aschebrock and Kümmel), HSE06 and r²SCAN with spin–orbit coupling, all from that structure and any moments, with no further search. Spin–orbit coupling is left out unless it's named. The interpolated bands were cut into sheets at a row of energies, for a thermal mean at 295 K, and Chambers's formula was summed over the electrons' semiclassical orbits on them, without magnetic breakdown. Except in any section on phonons, the scattering isn't calculated. Every state is assumed to have either the same mean free path λ or the same relaxation time, whose size then cancels from the weak-field Hall coefficient.", "definitions": "The Hall tensor R is that of E = (R B) × J, and is negative for electrons. Its mean is a third of its trace. The Hall density is 1/|eR|, from that mean, and counts the carriers only for a single round pocket. ρλ is the resistivity times an equal path, and its mean is that of the mean conductivity. The Hall mobility is the size of the mean R over the mean resistivity, so in an anisotropic metal it mixes directions. It's left out where the anisotropy is extreme, or puts it above the mobility for every choice of axes. The ballistic conductance is per area of the named plane. x lies along a, y in the plane of a and b, and z at right angles to both.", "tests": "Our tests, as shares of a Hall tensor's largest component (or of 0.5e-10 m³/C, if that is more), for assumed scattering: in the main method, finer meshes and sheets moved about 4,000 metals' tensors at 0 K by a median 0.3%, about one in 100 by over 10%, and the worst by 56%. Our own sum over the triangles stands in for the orbits where the usual sheets failed, where ρλ differs over tenfold between directions, or where the tensors at 0 and 295 K lie very far apart. In PBEsol, VASP with BoltzTraP2 repeated 131 cells of up to 8 atoms within a median 2.5% for equal paths and 5% for equal times, though a tenth were over about 20% off, and the worst 73%. The finer settings moved the mean transverse magnetoresistance at 100 T nm by a median 0.3% of itself and up to 20%, where it's over 0.001%. HSE06's k-mesh is twice as coarse as the others', and neither it nor the phonons' meshes were tested.", "lab_check": "Our Hall coefficients missed their lab check, which was fixed beforehand for equal paths. In 15 nonmagnetic compounds at room temperature, two of them silicides and none an aluminide, the main method's differed from the measured ones by a median 59%, with one sign wrong, and 5 of 14 elements' signs were wrong too. For equal times the compounds' differed by 57%, with no sign wrong. With the phonons' own scattering they differed by 39%, with no sign wrong, in the 14 that gave a value. Most of the measurements are of films or were read off figures, and three doubtful ones were left out. Other studies of three of our worst misses, which we looked for only afterwards, differ from those used by up to tenfold and lie nearer to ours, so these figures may overstate our errors up to twofold.", "series": ["The Li–Pb system: Hall coefficients", "Crystals in Fm-3m with 1+2 Li and 1 X in the primitive cell: Hall coefficients"], "with_the_phonons'_scattering": {"method": "The linearised Boltzmann equation was solved at 295 K, at each functional's own 0 K lattice and without spin–orbit coupling, with harmonic phonons and their couplings from density-functional perturbation theory. It leaves out thermal expansion, anharmonicity, defects and all other scattering. The mean free path is ρλ over the resistivity, averaged over three axes.", "by_method": {"r²SCAN": {"Hall_coefficient_1e-10_m3_C": 3.42, "resistivity_uohm_cm": 15.4, "mean_free_path_nm": 8.31, "Hall_mobility_cm2_V_s": 22.0, "cell_lengths_A": [6.669, 6.669, 6.669]}, "PBEsol": {"Hall_coefficient_1e-10_m3_C": 3.3, "resistivity_uohm_cm": 14.7, "mean_free_path_nm": 8.58, "Hall_mobility_cm2_V_s": 22.0, "cell_lengths_A": [6.618, 6.618, 6.618]}, "RPBE": {"Hall_coefficient_1e-10_m3_C": 3.56, "resistivity_uohm_cm": 17.1, "mean_free_path_nm": 7.8, "Hall_mobility_cm2_V_s": 21.0, "cell_lengths_A": [6.802, 6.802, 6.802]}}, "the_resistivity's_lab_check": "This method missed its lab check. At room temperature the main method differed from the measured phonon-limited resistivities of 10 compounds by a factor of 1.6 on average (7 too low). Studies of one compound can differ by 70%. It differed from 16 less certain values, most of which include defects' resistance, by a factor of 1.9 on average (15 too low)."}, "Hall_coefficient_at_295_K_for_assumed_scattering_1e-10_m3_C": {"r²SCAN": {"equal_mean_free_paths": 2.46, "equal_relaxation_times": 2.31}, "PBEsol": {"equal_mean_free_paths": 2.44, "equal_relaxation_times": 2.31}, "LAK": {"equal_mean_free_paths": 2.44, "equal_relaxation_times": 2.3}, "HSE06": {"equal_mean_free_paths": 2.46, "equal_relaxation_times": 2.3}, "r²SCAN with spin–orbit coupling": {"equal_mean_free_paths": 3.21, "equal_relaxation_times": 1.38}}, "its_mean_for_equal_paths": {"sign": "All 5 methods with a value have it positive, though they share that assumption.", "range_across_methods_1e-10_m3_C": 0.77, "as_percent_of_their_mean_size": 30.0}, "from_that_mean": {"r²SCAN": {"sign": "as of holes", "Hall_density_1e22_per_cm3": 2.54, "Hall_density_per_atom": 0.471, "Hall_mobility_for_each_nm_of_path_cm2_V_s": 1.92}, "PBEsol": {"sign": "as of holes", "Hall_density_1e22_per_cm3": 2.55, "Hall_density_per_atom": 0.473, "Hall_mobility_for_each_nm_of_path_cm2_V_s": 1.91}, "LAK": {"sign": "as of holes", "Hall_density_1e22_per_cm3": 2.56, "Hall_density_per_atom": 0.474, "Hall_mobility_for_each_nm_of_path_cm2_V_s": 1.91}, "HSE06": {"sign": "as of holes", "Hall_density_1e22_per_cm3": 2.53, "Hall_density_per_atom": 0.47, "Hall_mobility_for_each_nm_of_path_cm2_V_s": 1.93}, "r²SCAN with spin–orbit coupling": {"sign": "as of holes", "Hall_density_1e22_per_cm3": 1.94, "Hall_density_per_atom": 0.36, "Hall_mobility_for_each_nm_of_path_cm2_V_s": 2.02}}, "by_band_in_r²SCAN_for_equal_paths": {"about": "The bands near the Fermi level, upwards in energy, but for those with next to no part. Two that a screw axis sticks together on a face of the zone count as one.", "bands": [{"percent_of_the_conductivity": 5.6, "part_of_the_mean_Hall_coefficient_1e-10_m3_C": 0.495}, {"percent_of_the_conductivity": 39.0, "part_of_the_mean_Hall_coefficient_1e-10_m3_C": 1.62}, {"percent_of_the_conductivity": 55.4, "part_of_the_mean_Hall_coefficient_1e-10_m3_C": 0.341}]}, "magnetoresistance": {"about": "The rise of the resistivity in a field, in % and to no finer than 0.001, for equal paths. It depends only on the field times the path. A mean is over fields and currents along x, y and z. These values have no lab check.", "transverse_mean": {"r²SCAN": {"100 T nm": 0.62, "1000 T nm": 23.0}, "PBEsol": {"100 T nm": 0.62, "1000 T nm": 23.0}, "LAK": {"100 T nm": 0.63, "1000 T nm": 23.0}, "HSE06": {"100 T nm": 0.62, "1000 T nm": 23.0}, "r²SCAN with spin–orbit coupling": {"100 T nm": 0.41, "1000 T nm": 20.0}}, "longitudinal_mean": {"r²SCAN": {"100 T nm": 0.54, "1000 T nm": 18.0}, "PBEsol": {"100 T nm": 0.54, "1000 T nm": 18.0}, "LAK": {"100 T nm": 0.55, "1000 T nm": 18.0}, "HSE06": {"100 T nm": 0.54, "1000 T nm": 18.0}, "r²SCAN with spin–orbit coupling": {"100 T nm": 0.37, "1000 T nm": 13.0}}}, "Fermi_surface": {"r²SCAN": {"rho_lambda_1e-16_ohm_m2": 12.8, "mean_speed_1e5_m_s": 8.95, "ballistic_conductance_1e15_S_m2": {"(001)": 0.578, "(110)": 0.586, "(111)": 0.592}}, "PBEsol": {"rho_lambda_1e-16_ohm_m2": 12.8, "mean_speed_1e5_m_s": 8.56, "ballistic_conductance_1e15_S_m2": {"(001)": 0.578, "(110)": 0.586, "(111)": 0.591}}, "LAK": {"rho_lambda_1e-16_ohm_m2": 12.8, "mean_speed_1e5_m_s": 9.45, "ballistic_conductance_1e15_S_m2": {"(001)": 0.578, "(110)": 0.586, "(111)": 0.592}}, "HSE06": {"rho_lambda_1e-16_ohm_m2": 12.8, "mean_speed_1e5_m_s": 9.71, "ballistic_conductance_1e15_S_m2": {"(001)": 0.578, "(110)": 0.586, "(111)": 0.592}}, "r²SCAN with spin–orbit coupling": {"rho_lambda_1e-16_ohm_m2": 15.9, "mean_speed_1e5_m_s": 7.6, "ballistic_conductance_1e15_S_m2": {"(001)": 0.452, "(110)": 0.474, "(111)": 0.492}}}, "at_0_K": {"Hall_coefficient_1e-10_m3_C": {"r²SCAN": {"equal_mean_free_paths": 2.45, "equal_relaxation_times": 2.3}}, "largest_change_of_a_component_with_finer_meshes_and_sheets_in_r²SCAN": {"equal_mean_free_paths": {"1e-10_m3_C": 0.003, "percent_of_the_largest_component": 0.1}, "equal_relaxation_times": {"1e-10_m3_C": 0.002, "percent_of_the_largest_component": 0.1}}}, "copper_calculated_likewise": {"Hall_coefficient_at_295_K_1e-10_m3_C": {"with_the_phonons'_scattering": {"r²SCAN": -0.399, "PBEsol": -0.389, "RPBE": -0.477}, "equal_mean_free_paths": {"r²SCAN": -0.357, "PBEsol": -0.358, "LAK": -0.35, "HSE06": -0.375}, "equal_relaxation_times": {"r²SCAN": -0.452, "PBEsol": -0.453, "LAK": -0.444, "HSE06": -0.472}}, "transverse_magnetoresistance_at_100_T_nm_percent": {"r²SCAN": 0.027, "PBEsol": 0.027, "LAK": 0.027, "HSE06": 0.028}}, "structure_in_r²SCAN": {"conventional_cell": {"lengths_A": [6.6688, 6.6688, 6.6688], "angles_deg": [90.0, 90.0, 90.0]}, "primitive_vectors_A": [[0.0, 3.3344, 3.3344], [3.3344, 0.0, 3.3344], [3.3344, 3.3344, 0.0]], "fractional_sites": [["Li", 0.0, 0.0, 0.0], ["Li", 0.25, 0.25, 0.25], ["Li", 0.75, 0.75, 0.75], ["Pb", 0.5, 0.5, 0.5]]}, "run_times": ["r²SCAN relaxation of the crystal, with a search for lower electronic states, in our DFT code (4 atoms): 13 s on 32 vCPUs (AMD EPYC).", "r²SCAN Fermi sheets at 295 K, with their orbits in a magnetic field, in our DFT code (4 atoms): 217 s on 16 vCPUs (AMD EPYC 9755).", "r²SCAN Fermi sheets at 0 K, with their orbits in a magnetic field, in our DFT code, 2 runs (4 atoms): 7 to 15 s each on 16 vCPUs (AMD EPYC, AMD EPYC 9R45).", "PBEsol Fermi sheets at 295 K, with their orbits in a magnetic field, in our DFT code (4 atoms): 42 s on 16 vCPUs (Intel Xeon).", "LAK Fermi sheets at 295 K, with their orbits in a magnetic field, in our DFT code (4 atoms): 90 s on 16 vCPUs (Intel Xeon).", "HSE06 Fermi sheets at 295 K, with their orbits in a magnetic field, in our DFT code (4 atoms): 74 s on 16 vCPUs (Intel Xeon).", "r²SCAN with spin–orbit coupling Fermi sheets at 295 K, with their orbits in a magnetic field, in our DFT code (4 atoms): 59 s on 16 vCPUs (AMD EPYC 9755).", "r²SCAN phonons and their Hall coefficient, in our DFT code (4 atoms): 235 s on 32 vCPUs (Intel Xeon).", "PBEsol relaxation of the crystal, with a search for lower electronic states, in our DFT code (4 atoms): 24 s on 32 vCPUs (Intel Xeon).", "PBEsol phonons and their Hall coefficient, in our DFT code (4 atoms): 138 s on 32 vCPUs (AMD EPYC).", "RPBE relaxation of the crystal, with a search for lower electronic states, in our DFT code (4 atoms): 9 s on 32 vCPUs (AMD EPYC).", "RPBE phonons and their Hall coefficient, in our DFT code (4 atoms): 212 s on 32 vCPUs (Intel Xeon)."]}